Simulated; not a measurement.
{"formula": "CaMg3O4", "space_group": "Pmmm", "property": "phonon spectrum", "method": {"name": "harmonic phonons by finite displacements in r²SCAN", "program": "The DFT code for the forces and phonopy 4.13 for the interpolation, with our own scripts for the force constants and sums", "known_error": "In our tests of r²SCAN on insulators without moments, the highest optical frequency at Γ, without any longitudinal shift, was typically 1.3% from the measured one (91 crystals) and the entropy at 298 K 1.2% (62), with nine in ten within about 6 and 4%, but one soft polar mode was 30% too low."}, "notes": ["The force constants are from frozen waves at 10 distinct wavevectors, on a superlattice that is at least 10 Å across.", "The LO–TO splitting is from Born charges and ε∞ found by perturbation theory with r²SCAN.", "The optical frequencies at Γ are without the shift of the longitudinal modes.", "The sums over the modes are given whether or not the crystal survives to each temperature, and leave out anharmonicity and thermal expansion.", "An instability between the calculated wavevectors could be missed, as could a weak one to a uniform strain.", "The Debye temperature is that of a Debye spectrum with the same mean frequency, and can lie far from the usual one, which rests on the sound waves.", "The dispersion's lines are in the reciprocal axes of the conventional cell, and run from Γ up to the wave that doubles the primitive cell. A point with * is interpolated, which is least sure for the lowest branches, and can make a real mode imaginary. At ζ = 0 the longitudinal modes have their shift for that direction.", "Wavevectors q are in the reciprocal axes of the conventional cell.", "The remaining notes are on the crystal's structure and ground state.", "The gap in r²SCAN is typically 20 to 30% too narrow, by our tests."], "values": {"has_imaginary_modes": false, "highest_frequency_cm-1": 701, "optical_frequencies_at_gamma_cm-1": [152, 216, 228, 230, 247, 255, 255, 272, 282, 329, 340, 375, 383, 386, 416, 454, 454, 477, 530, 566, 604], "highest_longitudinal_frequency_at_gamma_cm-1": 701, "frequencies_at_zone_boundary_cm-1": {"q = (0, 0, 1/2)": [125, 132, 140, 163, 165, 226, 235, 238, 245, 265, 282, 302, 348, 367, 375, 377, 411, 416, 455, 468, 477, 564, 644, 675], "q = (0, 1/2, 0)": [165, 166, 167, 197, 204, 206, 222, 225, 236, 256, 272, 281, 296, 370, 410, 419, 445, 450, 490, 500, 503, 543, 581, 658], "q = (0, 1/2, 1/2)": [168, 179, 182, 185, 202, 213, 229, 238, 255, 258, 274, 326, 356, 370, 385, 386, 410, 412, 451, 484, 550, 550, 607, 668], "q = (1/2, 0, 0)": [194, 214, 216, 231, 236, 247, 254, 256, 302, 308, 318, 344, 364, 372, 384, 397, 419, 424, 432, 502, 523, 551, 565, 592], "q = (1/2, 1/2, 0)": [209, 222, 222, 226, 227, 243, 277, 314, 316, 317, 332, 340, 344, 364, 417, 419, 435, 476, 494, 502, 518, 521, 536, 603], "q = (1/2, 1/2, 1/2)": [216, 218, 225, 245, 254, 274, 276, 277, 279, 296, 342, 354, 373, 386, 435, 440, 443, 456, 458, 498, 512, 520, 534, 595], "q = (1/2, 0, 1/2)": [216, 219, 231, 239, 244, 252, 254, 273, 296, 299, 316, 331, 368, 372, 390, 395, 413, 424, 452, 489, 548, 551, 554, 559]}, "dispersion_cm-1": {"(ζ, 0, 0)": {"ζ = 0": [0, 0, 0, 208, 216, 228, 230, 247, 255, 255, 272, 293, 329, 340, 383, 386, 416, 416, 454, 477, 530, 566, 604, 678], "ζ = 1/8*": [70, 77, 124, 219, 234, 241, 245, 247, 253, 256, 277, 309, 324, 335, 374, 387, 429, 432, 453, 470, 520, 567, 593, 673], "ζ = 1/4*": [132, 149, 217, 231, 241, 243, 251, 251, 260, 295, 302, 310, 322, 354, 362, 398, 432, 449, 457, 462, 507, 565, 569, 654], "ζ = 3/8*": [180, 199, 208, 237, 242, 246, 257, 261, 300, 307, 308, 309, 348, 361, 397, 412, 412, 424, 444, 490, 517, 555, 557, 622], "ζ = 1/2": [194, 214, 216, 231, 236, 247, 254, 256, 302, 308, 318, 344, 364, 372, 384, 397, 419, 424, 432, 502, 523, 551, 565, 592]}, "(0, ζ, 0)": {"ζ = 0": [0, 0, 0, 152, 216, 228, 247, 254, 255, 272, 282, 329, 340, 375, 383, 386, 416, 440, 454, 454, 489, 530, 604, 701], "ζ = 1/8*": [54, 54, 80, 155, 217, 227, 237, 248, 253, 273, 281, 321, 326, 374, 401, 405, 415, 437, 453, 454, 495, 530, 603, 697], "ζ = 1/4*": [103, 104, 149, 161, 221, 223, 223, 238, 239, 267, 277, 300, 316, 373, 413, 428, 434, 437, 452, 458, 510, 527, 598, 684], "ζ = 3/8*": [144, 144, 166, 194, 212, 214, 221, 224, 240, 249, 274, 296, 298, 371, 411, 422, 444, 450, 474, 478, 519, 531, 588, 667], "ζ = 1/2": [165, 166, 167, 197, 204, 206, 222, 225, 236, 256, 272, 281, 296, 370, 410, 419, 445, 450, 490, 500, 503, 543, 581, 658]}, "(0, 0, ζ)": {"ζ = 0": [0, 0, 0, 152, 216, 228, 230, 247, 255, 256, 282, 329, 340, 353, 375, 386, 401, 416, 454, 477, 517, 566, 604, 687], "ζ = 1/8*": [35, 39, 64, 152, 206, 228, 234, 237, 261, 263, 282, 319, 347, 352, 375, 384, 404, 416, 454, 477, 509, 566, 611, 686], "ζ = 1/4*": [69, 77, 125, 151, 189, 212, 234, 240, 265, 278, 282, 309, 330, 365, 375, 389, 403, 416, 454, 477, 491, 565, 625, 682], "ζ = 3/8*": [100, 114, 147, 172, 182, 186, 234, 244, 265, 271, 282, 304, 330, 374, 375, 383, 406, 416, 455, 475, 477, 564, 638, 678], "ζ = 1/2": [125, 132, 140, 163, 165, 226, 235, 238, 245, 265, 282, 302, 348, 367, 375, 377, 411, 416, 455, 468, 477, 564, 644, 675]}}, "density_of_states": {"bin_width_cm-1": 40, "percent_of_modes": [0, 0, 1, 2, 6, 12, 15, 10, 8, 8, 10, 7, 7, 5, 3, 3, 2, 0]}, "mean_frequency_cm-1": 355, "mean_frequency_by_element_cm-1": {"Ca": 298, "Mg": 307, "O": 405}, "debye_temperature_of_the_mean_frequency_K": 681, "widest_gap_cm-1": 0, "zero_point_energy_meV_per_atom": 66.0, "vibrational_free_energy_meV_per_atom": {"50 K": 66, "100 K": 65, "200 K": 59, "298 K": 46, "600 K": -31, "1000 K": -190}, "vibrational_entropy_J_per_K_mol_atoms": {"50 K": 0.2, "100 K": 2.3, "200 K": 9.5, "298 K": 16.5, "600 K": 31.6, "1000 K": 43.9}, "isochoric_heat_capacity_J_per_K_mol_atoms": {"50 K": 0.9, "100 K": 6.0, "200 K": 15.1, "298 K": 19.4, "600 K": 23.3, "1000 K": 24.3}, "isochoric_specific_heat_at_298_K_J_per_g_K": 0.877, "mean_on_site_force_constant_N_per_m": {"Ca": 242, "Mg": 152, "O": 171}, "rms_displacement_along_one_axis_at_298_K_Å": {"Ca": 0.06, "Mg": 0.072, "O": 0.073}, "rms_displacement_along_one_axis_at_0_K_Å": {"Ca": 0.041, "Mg": 0.051, "O": 0.055}, "rms_displacement_by_axis_at_298_K_Å": {"Ca": {"a": 0.061, "b": 0.057, "c": 0.061}, "Mg": {"a": 0.069, "b": 0.076, "c": 0.07}, "O": {"a": 0.073, "b": 0.075, "c": 0.071}}}, "structure": {"cell": {"a": 3.067, "b": 4.426, "c": 6.198}, "sites": [["Ca", "1a", 0, 0, 0], ["Mg", "1c", 0, 0, 0.5], ["Mg", "2t", 0.5, 0.5, 0.2617], ["O", "1e", 0, 0.5, 0], ["O", "1g", 0, 0.5, 0.5], ["O", "2s", 0.5, 0, 0.2734]], "relaxed_in": "r²SCAN", "starting_structure": "a calculated one from the Open Quantum Materials Database"}, "ground_state": {"method": "r²SCAN", "program": "dft", "energy_above_hull_meV_per_atom": 101, "magnetic_order": "none"}, "notes_on_the_results": {"notes": ["The zone's boundary is listed only where a wave doubles the cell. The softest mode there has 63% of its kinetic energy on O, 24% on Ca and 13% on Mg, and moves the atoms mostly along a. O moves furthest.", "The spectrum has no gap wider than 6 cm⁻¹."]}, "run_times": {"this_property": ["r²SCAN single point, 44 runs: from 7 s (8 atoms, 128 k-points) to 16 s (16 atoms, 64 k-points) on 4 vCPUs (AMD EPYC), summing to 9.4 min.", "r²SCAN single point, 13 runs (32 atoms, 32 k-points): 8 to 14 s each on 16 vCPUs (AMD EPYC), summing to 2.2 min.", "r²SCAN DFPT permittivity and Born charges with their ground state (8 atoms, 108 k-points, further k-points of its own for the field's response): 15 s on 4 vCPUs (AMD EPYC).", "phonopy, phonon spectrum and thermal properties from given force constants (8 atoms): 2 s on 4 vCPUs (AMD EPYC).", "phonopy, phonon density of states from given force constants (8 atoms): 2 s on 4 vCPUs (AMD EPYC).", "phonopy, phonon dispersion from given force constants (8 atoms): 1 s on 4 vCPUs (AMD EPYC).", "Together these used 75 vCPU-minutes."]}}